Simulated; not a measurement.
{"formula": "La6IrSb2", "space_group": "P-62m", "property": "electric field gradients and quadrupole couplings", "method": {"name": "r²SCAN+rVV10", "program": "dft", "known_error": "These runs use the DFT code's usual PAW data, as the ground state did."}, "notes": ["The gradients are for atoms at rest. Vzz is the tensor's principal value of largest size. A coupling is the size of eQVzz/h, for the isotope's tabulated quadrupole moment Q (Stone, IAEA, INDC(NDS)-0833, 2021). A site's number counts its element's sites in the structure's order.", "Spin–orbit coupling is left out, which can move the gradients at and beside Ir and Sb. In our tests it moved some heavy elements' by next to nothing, and Bi's in Bi₂Se₃ by over half.", "The remaining notes are on the crystal's structure and ground state.", "r²SCAN+rVV10 can give a metal moments that are too large, or that the real one lacks, and can choose the wrong order."], "caution": "Some of these results are doubtful; see the notes after them.", "values": {"sites": {"La1": {"Vzz_1e21_V_per_m2": 10.3, "asymmetry": 0.02, "isotope": "139La", "quadrupole_coupling_size_MHz": 51.5, "highest_NQR_line_MHz": 11.0}, "La2": {"Vzz_1e21_V_per_m2": -2.12, "asymmetry": 0.19, "isotope": "139La", "quadrupole_coupling_size_MHz": 10.5, "highest_NQR_line_MHz": 2.25}, "Ir": {"Vzz_1e21_V_per_m2": 23.0, "asymmetry": 0.33, "Vzz_axis": "along c", "isotope": "191Ir", "quadrupole_coupling_size_MHz": 454, "highest_NQR_line_MHz": 231}, "Sb": {"Vzz_1e21_V_per_m2": 1.45, "asymmetry": 0.56, "isotope": "121Sb", "quadrupole_coupling_size_MHz": 19.0, "highest_NQR_line_MHz": 5.4}}}, "structure": {"cell": {"a": 8.723, "c": 4.234}, "sites": [["La", "3f", 0.4086, 0, 0], ["La", "3g", 0.7616, 0, 0.5], ["Ir", "1a", 0, 0, 0], ["Sb", "2d", "1/3", "2/3", 0.5]], "relaxed_in": "r²SCAN+rVV10", "starting_structure": "a calculated one from the Alexandria database"}, "ground_state": {"method": "r²SCAN+rVV10", "program": "dft", "energy_above_hull_meV_per_atom": 53, "magnetic_order": "ferromagnetic", "kind_of_order_is_decided_in_this_method": false}, "notes_on_the_results": {"notes": ["By Löwdin's projections in the DFT code, Ir's d orbitals hold 8.02 electrons, and dxy + dx²−y² − (dxz + dyz)/2 − dz² is +0.05, with z along the axis of Vzz. These counts move charge from anions to cations, so they compare only between sites with like neighbours, and to about 0.03 electron. A positive imbalance makes Vzz more positive, but uneven p orbitals, which aren't counted, often outweigh it.", "The gradient at Ir is less sure than the known error says.", "At La1, La2 and Sb, a coarser mesh of k-points may change the gradient by up to a quarter, or by 0.04 × 10²¹ V/m² where it is small.", "The gradients are those of the magnetic state, whose order, uneven filling of the orbitals or slight distortion can give a site a gradient or an asymmetry that the structure's symmetry forbids. Where it makes a site's atoms differ, the largest is given. Vzz runs from −2.12 to −1.72 at La2. An NQR line leaves out the hyperfine field of that order, which would split it.", "The remaining notes are on the crystal's structure and ground state.", "The magnetic order is undecided, since the lowest states are too close to rank with confidence.", "In its magnetic order, a distortion strains the crystal by up to 0.6% and shifts atoms by up to 0.05 Å, which is averaged out in the structure that is given."]}, "run_times": {"this_property": ["r²SCAN+rVV10 single point with electric field gradients (9 atoms, 1,440 k-points, spin-polarised): 8.5 min on 16 vCPUs (Intel Xeon).", "r²SCAN+rVV10 single point with electric field gradients on a coarser k-mesh as a check (9 atoms, 660 k-points, spin-polarised): 4.0 min on 16 vCPUs (Intel Xeon).", "r²SCAN+rVV10 single point, 2 runs (9 atoms, 432 k-points, spin-polarised): 2.0 to 4.5 min each on 16 vCPUs (AMD EPYC).", "Together these used 5.1 vCPU-hours."]}}